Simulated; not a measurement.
{"formula": "CaLaPd2Ga2", "space_group": "P-3m1", "property": "relaxed structure and formation energy", "method": {"name": "r²SCAN", "program": "dft", "known_error": "On alloys and other crystals with few anions or none in our tests, it missed measured formation enthalpies by 0.05 eV per atom and volumes by 1.5% on average. Its competing phases and elements may have used any of our builds. Put on one zero, their energies agreed within 0.13 meV per atom in nine of ten, but about one magnetic run in fifty ended in another state."}, "notes": ["A learned potential took the relaxation's first steps, and DFT finished it. No distortion of lower symmetry was looked for, except any that an order of spins or orbitals brings, so the crystal may be unstable against one.", "The hull is built from a list of measured and predicted phases of these elements, in the same method. Most of those were relaxed by a learned potential and then loosely by DFT, which in a few left the potential's cell as it was.", "In our tests the cohesive energies of 22 transition metals missed by 0.4 eV per atom on average, and a compound carries its elements' errors in proportion.", "The states at the Fermi level are averaged over about 0.1 eV.", "Our list of phases has no other structure of this formula, so none was compared."], "structure": {"cell": {"a": 4.434, "c": 7.754}, "sites": [["Ca", "1a", 0, 0, 0], ["La", "1b", 0, 0, 0.5], ["Pd", "2d", "1/3", "2/3", 0.241], ["Ga", "2d", "1/3", "2/3", 0.7642]], "relaxed_in": "r²SCAN", "before_relaxation": {"source": "a calculated one from the Alexandria database", "space_group": "P-3m1", "cell": {"a": 4.483, "c": 7.674}, "sites": [["Ca", "1a", 0, 0, 0], ["La", "1b", 0, 0, 0.5], ["Pd", "2d", "1/3", "2/3", 0.246], ["Ga", "2d", "1/3", "2/3", 0.7618]]}}, "values": {"formation_energy_eV_per_atom": -0.786, "energy_above_hull_meV_per_atom": 55, "cohesive_energy_eV_per_atom": 4.1, "band_gap_eV": 0.0, "states_at_fermi_level_per_eV_per_atom": 0.64, "unenhanced_sommerfeld_coefficient_mJ_per_K2_per_mol_of_atoms": 1.51, "density_g_per_cm3": 6.68, "volume_Å3_per_atom": 22.01, "magnetic_order": "none", "dimensions_of_bonding": 3, "is_polar": false, "nearest_neighbours_Å": {"Pd–Ga": 2.56, "Ca–Ga": 3.15, "La–Pd": 3.25}, "neighbours": {"Ca": "6 Ga at 3.15 Å and 6 Pd at 3.17 Å", "La": "6 Pd at 3.25 Å and 6 Ga at 3.28 Å", "Pd": "3 Ga at 2.56 Å, 3 Ca at 3.17 Å and 3 La at 3.25 Å", "Ga": "3 Pd at 2.56 Å, 3 Ca at 3.15 Å and 3 La at 3.28 Å"}, "shortest_distances_of_other_pairs_Å": {"Ca–La": 3.88}, "lowest_mixture_of_other_formulas": [{"formula": "Ca2Pd2Ga", "space_group": "C2/c", "share_of_atoms": 0.417, "formation_energy_eV_per_atom": -0.8, "structure_is_from": "the Materials Project"}, {"formula": "LaPdGa", "space_group": "Pnma", "share_of_atoms": 0.312, "formation_energy_eV_per_atom": -0.89, "structure_is_by_analogy": true}, {"formula": "La2Pd3Ga5", "space_group": "Ibam", "share_of_atoms": 0.208, "formation_energy_eV_per_atom": -0.854, "structure_is_from": "Alexandria"}, {"formula": "LaGa2", "space_group": "P6/mmm", "share_of_atoms": 0.062, "formation_energy_eV_per_atom": -0.819, "structure_is_from": "the Materials Project"}], "energy_above_that_mixture_meV_per_atom": 55}, "notes_on_the_results": {"notes": ["The formation energy is relative to fcc Ca, double hcp La, fcc Pd (ferromagnetic in r²SCAN, unlike the real metal; the moments lower that metal by about 10 meV per Pd atom) and α-Ga.", "No lower state came from starting with parallel spins."]}, "run_times": {"relaxation_and_ground_state": ["The learned potential PET-MAD, first guess at the structure, which DFT may not use (6 atoms): 15 s on 4 vCPUs (AMD EPYC).", "r²SCAN single point, 5 runs (6 atoms): from 7 s (288 k-points, light settings) to 14 s (847 k-points) on 4 vCPUs (AMD EPYC), summing to 53 s.", "r²SCAN relaxation (6 atoms, 375 k-points, 8 steps): 25 s on 4 vCPUs (AMD EPYC).", "r²SCAN single point with band energies (6 atoms, 375 k-points, bands at 202 k-points): 18 s on 4 vCPUs (AMD EPYC).", "Together these used 7.4 vCPU-minutes."]}}